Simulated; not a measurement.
{"formula": "In2Se2S", "space_group": "C2/m", "property": "point defect", "of": {"defect": "Sn on In's site", "site": ["In", "4i", 0.1189, 0, 0.4444]}, "method": {"name": "r²SCAN+rVV10 supercell at one k-point, searched from several starting structures in PBEsol, corrected for its size, and set against HSE06's band edges", "program": "VASP 6.6.1, with our DFT code for the band edges and the permittivity, and pydefect 0.10.1 for the correction"}, "notes": ["Charges from +1 to −1 were calculated, in a supercell of 50 atoms whose images lie 10.4 Å apart. There, at one mean-value k-point, away from Γ, VASP relaxed 13 defect structures with PBEsol, and then, with r²SCAN+rVV10, the best at each charge that the defect held. A relaxation stops, often at its first step in the second functional, once it is predicted to gain under 4 meV more in the first or 8 meV in the second, and that gain is counted. One that runs out of steps may have up to 50 meV left. The size correction (after Kumagai and Oba) uses a static permittivity of 8.2 to 15.2 by axis. Of two sites it is on the one that is lowest at a charge of +1, by 0.03 eV in PBEsol. Its other charges were started only there, and on another site its levels may differ.", "Only the nearest neighbours are listed, so longer bonds may be left out.", "The remaining notes are on the crystal's structure and ground state.", "The gap in r²SCAN+rVV10 is typically 20 to 30% too narrow, by our tests."], "caution": "Some of these results are doubtful; see the notes after them.", "values": {"host_band_gap_eV": 1.99, "stable_charges": null, "transition_levels": [{"charges": "+1/0", "above_valence_band_eV": null, "below_conduction_band_eV": null}, {"charges": "0/-1", "above_valence_band_eV": null, "below_conduction_band_eV": null}], "formation_energy_with_fermi_level_at_valence_band_top_eV": {"+1": -0.91, "0": null, "-1": 2.01}, "formation_energy_with_fermi_level_in_mid_gap_eV": null, "growth_for_these_energies": {"favours_the_defect": "most", "chemical_potentials_from_elements_at_0_K_eV": {"Sn": -0.58, "In": -1.12}, "in_equilibrium_with": ["the phases into which the crystal would decompose, in its place", "solid In₂Se₃ (structure by analogy)", "solid SnSe₂ from the Materials Project", "solid SnSe from the Materials Project"]}, "unpaired_electrons": {"+1": 0, "0": 1, "-1": 0}}, "structure": {"cell": {"a": 20.118, "b": 3.967, "c": 6.797, "beta": 88.14}, "sites": [["In", "4i", 0.1189, 0, 0.4444], ["In", "4i", 0.3357, 0, -0.0011], ["Se", "4i", 0.1009, 0, 0.8141], ["Se", "4i", 0.4396, 0, 0.7226], ["S", "4i", 0.2209, 0, 0.2099]], "relaxed_in": "r²SCAN+rVV10", "starting_structure": "a calculated one from the Alexandria database"}, "ground_state": {"method": "r²SCAN+rVV10", "program": "our DFT code", "energy_above_hull_meV_per_atom": 45, "magnetic_order": "none"}, "notes_on_the_results": {"notes": ["The perfect crystal gains by a distortion that a defect or a carrier set off in another calculation, so it is probably unstable at 0 K, and these numbers are for the undistorted form.", "Aligned by the mean electrostatic potential, HSE06's valence-band top lies 0.28 eV below r²SCAN+rVV10's, and its conduction-band bottom 0.16 eV above r²SCAN+rVV10's, whose gap is 1.55 eV with the supercell's settings. Unless it is said below, a deep level stays put while those edges move, so its depth changes by that edge's shift.", "The charges' crossing (+1/−1) lies 1.46 eV above the valence-band top.", "At a charge of +1, it has 1 S at 2.46 Å and 3 Se at 2.50 to 2.54 Å, where In had 3 Se at 2.53 to 2.59 Å and 1 S at 2.56 Å. At a charge of −1, it has 3 Se at 2.71 to 2.78 Å and 1 S at 2.84 Å, where In had 3 Se at 2.53 to 2.59 Å and 1 S at 2.56 Å, and lies 1.1 Å off the site. At a charge of 0 the defect has the localised electron. 30% of its orbital is on one Sn, with 36% in all on three Se and 14% on one S nearby. The Sn's bond to S, of 2.46 Å, lengthens by 0.20 Å, and its 3 bonds to Se, of 2.50 to 2.54 Å, lengthen by between 0.09 and 0.13 Å. The Sn moves 0.34 Å relative to those neighbours.", "These energies put the crystal 45 meV per atom above its competing phases of other formulas, so it is taken as level with them, which narrows the chemical potentials' range or fixes them.", "The following capture's numbers are only for information, and aren't settled, since the energy of one of its two charges isn't. At a charge of 0 the defect can capture a hole from the valence-band top, which frees 1.35 eV. The atoms then move, by 8.3 amu^½ Å in mass-weighted distance, and give 0.73 eV to phonons, so the emission peaks at 0.62 eV. Of that relaxation, 0.12 eV is the correction for the cell's size, mostly for the ions' polarisation beyond it. The motion and its forces are only those within the cell. By the forces that set off that motion, the phonons' mean energy is 19 meV, and so the Huang–Rhys factor is 38. That makes the band 0.28 eV wide at half its height in the cold, and 0.47 eV at 300 K. The two states' parabolas cross 0.13 eV up, which is the classical barrier to capture without light. Any error in HSE06's gap passes into these energies.", "At a charge of 0 the electron is loosely trapped. In our tests such ones came out up to 1.1 eV deeper than in HSE06, so that charge's energy and levels aren't settled. That charge may be the lowest in mid-gap, so the energy there isn't settled.", "These numbers aren't settled, and are only for information. The charges that came out stable are +1, 0 and −1. With the Fermi level at the valence-band top, the formation energy came out at 0.44 eV at a charge of 0. A localised carrier's energy is from an orbital of the distorted cell without it, and moves with its band edge from r²SCAN to HSE06. Counted from the valence-band top, the runs put the level (+1/0) at 1.35 eV and the level (0/−1) at 1.57 eV. In mid-gap the formation energy came out at 0.08 eV.", "With the Fermi level less than 0.91 eV above the valence-band top its energy is below zero, so it would form until it had pushed the Fermi level back.", "The remaining notes are on the crystal's structure and ground state.", "The crystal's relaxation moved far from the starting structure."], "on_the_method": {"known_error": "Twenty donors' levels were 0.15 eV from measured ones on average, but the seven deeper than 0.1 eV were 0.4 off and the worst 1.4; formation energies were 0.5 eV off for Schottky and Frenkel pairs, nearly all in halides, and a like calculation of neutral oxygen vacancies was 0.8 eV off."}}, "run_times": {"this_property": ["Our DFT code, r²SCAN single point, 2 runs (10 atoms): 8 s (36 k-points) and 16 s (144 k-points) on 4 vCPUs (AMD EPYC).", "Our DFT code, r²SCAN single point with band energies (10 atoms, 36 k-points, bands at 99 k-points): 9 s on 16 vCPUs (AMD EPYC).", "Our DFT code, r²SCAN single point with band energies, 2 runs (10 atoms, 36 k-points): 8 s (bands at 15 k-points) and 17 s (bands at 59 k-points) on 4 vCPUs (AMD EPYC).", "Our DFT code, HSE06 single point with band energies (10 atoms, 36 k-points, bands at 6 k-points): 94 s on 16 vCPUs (Intel Xeon).", "Our DFT code, r²SCAN single point with band energies (10 atoms, 100 k-points, bands at 4 k-points): 13 s on 4 vCPUs (Intel Xeon).", "Our DFT code, r²SCAN DFPT Γ-point phonons, permittivity and Born charges with their ground state (10 atoms, 60 k-points, 240-point k-mesh for the density and further k-points of its own for the field's response): 96 s on 16 vCPUs (Intel Xeon).", "pydefect, finite-size charge corrections, 18 runs: 2 to 3 s each on 4 vCPUs (AMD EPYC), summing to 47 s.", "Its runs, timed or not, include those on the perfect crystal, and any on an element, but not those behind its hull of competing phases."]}}